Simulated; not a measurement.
{"formula": "MgHf5Zn6", "space_group": "Immm", "property": "Bader charges", "method": {"name": "r²SCAN, with Bader's analysis of the density", "program": "our DFT code", "known_error": "In our tests on over 100 crystals, our DFT code's and VASP's mean charges of an element differed by 0.01 e in the median, and by about 0.3 e at most, in perchlorates, where our DFT code's match a calculation with all the electrons."}, "notes": ["Sites are numbered by element in the order of the structure's list, and are given only where an element's atoms differ by 0.05 e or more.", "A Bader charge is not an oxidation state: in a salt it's usually smaller, and in an alloy it also counts how the atoms share the space.", "Our own script averages the atoms' charges, and gives any maximum of the density on a bond between two like atoms of a non-metal or metalloid to those atoms.", "Electrons between the atoms, as in an electride, count as an atom's unless the density has a maximum there.", "The values leave out spin–orbit coupling."], "values": {"mean_charges_e": {"Mg": 1.57, "Hf": 1.07, "Zn": -1.15}, "charges_of_unlike_sites_e": {"Hf1": 1.03, "Hf2": 1.09, "Hf3": 1.08, "Zn1": -1.22, "Zn2": -1.12}, "mean_basin_volumes_Å3": {"Mg": 5.9, "Hf": 16.8, "Zn": 20.0}}, "structure": {"cell": {"a": 4.575, "b": 6.627, "c": 13.873}, "sites": [["Mg", "2a", 0, 0, 0], ["Hf", "2d", 0.5, 0, 0.5], ["Hf", "4i", 0, 0, 0.3343], ["Hf", "4j", 0.5, 0, 0.1652], ["Zn", "4h", 0, 0.2589, 0.5], ["Zn", "8l", 0, 0.2457, 0.1654]], "relaxed_in": "r²SCAN", "starting_structure": "a calculated one from the Alexandria database"}, "ground_state": {"method": "r²SCAN", "program": "our DFT code", "energy_above_hull_meV_per_atom": 34, "magnetic_order": "none"}, "run_times": {"this_property": ["Our DFT code, r²SCAN single point with Bader charges (12 atoms, 432 k-points): 32 s on 16 vCPUs (Intel Xeon)."]}}